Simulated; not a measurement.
{"formula": "RbAuH4", "space_group": "C2/c", "property": "spin–orbit splittings at the band edges", "method": {"name": "r²SCAN with spin–orbit coupling", "program": "dft", "known_error": "In our tests on 11 semiconductors with no atom heavier than tellurium, r²SCAN's split-off energies were typically 5% under the measured ones (in Carrier and Wei, arXiv:cond-mat/0403409), while its gaps are usually too narrow, and its spin splittings have had only one test against measurement (Sakano et al., arXiv:1205.3005)."}, "notes": ["The bands, and so the gap, were made self-consistent with spin–orbit coupling, with no atom moved.", "The crystal has an inversion, which with time reversal keeps every level twofold, so no band's spins are split.", "Coordinates of k are in the reciprocal axes of the conventional cell.", "The remaining notes are on the crystal's structure and ground state.", "The gap in r²SCAN is typically 20 to 30% too narrow, by our tests."], "values": {"r²SCAN_gap_without_the_coupling_eV": 3.94, "r²SCAN_gap_with_the_coupling_eV": 3.9, "valence_top_at": "Γ", "conduction_bottom_at": "near k = (0.51, 0.35, −0.11)", "valence_spin_splitting_meV": 0, "valence_spin_splitting_coefficient_α_eV_Å": 0, "conduction_spin_splitting_meV": 0, "conduction_spin_splitting_coefficient_α_eV_Å": 0}, "structure": {"cell": {"a": 10.092, "b": 5.33, "c": 8.109, "beta": 108.58}, "sites": [["Rb", "4e", 0, 0.2167, 0.25], ["Au", "4c", 0.25, 0.25, 0], ["H", "8f", 0.0819, 0.2962, 0.929], ["H", "8f", 0.2247, -0.0006, 0.1016]], "relaxed_in": "r²SCAN", "starting_structure": "a calculated one, made by putting other elements into a structure from the Materials Project or the Crystallography Open Database and relaxing it with the learned potential PET-OMat"}, "ground_state": {"method": "r²SCAN", "program": "dft", "energy_above_hull_meV_per_atom": 35, "magnetic_order": "none"}, "notes_on_the_results": {"notes": ["Without the coupling, neither edge is a threefold level that lies clear of the other bands, so no split-off energy is given."]}, "run_times": {"this_property": ["r²SCAN+SOC single point with band energies (12 atoms, 64 k-points, with a search for the band edges over many further k-points): 13 s on 16 vCPUs (Intel Xeon)."]}}